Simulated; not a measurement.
{"material": "amorphous Al₅₂Hf₂₄Zr₁₆Ti₈ oxide", "family": "amorphous high-κ oxides", "design": {"base": "Al", "second": "Hf", "second_percent": 24, "third": "Ti", "third_percent": 8, "fourth": "Zr", "fourth_percent": 16, "nitrogen": 0}, "nominal_atomic_percent": {"Al": 18.98, "Hf": 8.76, "O": 63.5, "Ti": 2.92, "Zr": 5.84}, "method": "One cell of this glass, which learned potentials quenched from the melt and DFT then relaxed. One cell's values scatter about the glass's. Springs kept the hot anions from pairing. So fast a quench leaves more disorder than a real glass has, and the composition may really crystallise or unmix. VASP then calculated the cells in r²SCAN+rVV10 at one k-point, without spin. A learned potential proposes how the ions follow a strain or a field, and directions in which it slides are pinned. That can leave one cell's modulus a fifth too high. The moduli are Voigt's averages, an upper bound. Neighbours are counted within 1.32 times the cation's usual distance to its three nearest anions, and their means are over the cations. The mean bond length averages each kind of bond's median. The formation energy is from the elements' crystals and molecules, with no correction. The electrons' responses are plain r²SCAN's. The spectrum is of independent electrons on a finer mesh, with the empty bands raised by HSE06's shift. Tauc's line is fitted where α is 30,000 to 200,000 per cm, and no gap is given where it ends well below the cells' lowest transitions. The index is at 633 nm, from ε∞ in a finite field, with that spectrum's dispersion.", "check_against_measurements": {"summary": "Against measurements on dense films and bulk glasses of oxides and oxynitrides, this method's mean error, and its root-mean-square error in a change, were: density 1% low and 5% (45 cases); Young's modulus 18% low and 21% (29 cases); index 1% high and 3% (34 cases); dielectric constant κ 3% low and 37% (76 cases); Tauc gap 13% low and 23% (31 cases, and 1 with no value). Over amorphous materials of all sorts, they were 1% high and 2% for 50 bond lengths, and 1% high and 13% for 53 coordination numbers. No formation energy or thermal conductivity was compared.", "properties": {"density": {"bar": "met", "least_change_taken_as_resolved": "12%"}, "Young's modulus": {"bar": "missed, with an error in a change of 21% (23% among films), against a bar of 11% and 64% for predicting no change", "least_change_taken_as_resolved": "26%"}, "refractive index": {"bar": "missed, with an error in a change of 4.1% among films, against a bar of 3.5% and 19% for predicting no change", "least_change_taken_as_resolved": "7%"}, "dielectric constant κ": {"bar": "missed, with an error in a change of 37% (45% among films), against a bar of 15% and 90% for predicting no change", "least_change_taken_as_resolved": "57%"}, "Tauc gap": {"bar": "missed, with an error in a change of 23%, against a bar of 9% and 39% for predicting no change", "least_change_taken_as_resolved": "26%"}, "mean bond length": {"bar": "missed, with an error in a change of 2.7% among films, against a bar of 2% and 22% for predicting no change", "least_change_taken_as_resolved": "4%"}, "mean coordination number": {"bar": "missed, with an error in a change of 13% (15% among films), against a bar of 10% and 69% for predicting no change", "least_change_taken_as_resolved": "17%"}}}, "atoms_in_the_cell": {"Al": 18, "Hf": 9, "O": 63, "Ti": 3, "Zr": 6}, "density_g_per_cm3": 5.418, "youngs_modulus_gpa": 148.507, "mean_coordination": 5.444, "mean_bond_length_angstrom": 1.977, "formation_energy_ev_per_atom": -3.429, "bulk_modulus_gpa": 137.569, "shear_modulus_gpa": 56.249, "failures": [], "structure_from_the_learned_potential": {"cubic_cell_side_angstrom": 10.514, "positions_angstrom": {"Al": [[0.297, 10.104, 2.837], [4.273, 1.763, 8.199], [3.711, 3.619, 5.704], [8.329, 0.768, 3.041], [2.692, 7.198, 9.824], [0.283, 2.904, 8.948], [0.081, 5.927, 10.021], [5.254, 10.471, 5.522], [9.294, 10.009, 0.465], [1.249, 9.285, 5.966], [1.351, 2.0, 6.077], [6.485, 7.211, 7.967], [1.665, 4.882, 7.539], [3.672, 3.642, 1.372], [4.542, 5.388, 3.508], [0.605, 2.097, 1.212], [3.957, 9.207, 0.382], [6.699, 10.465, 0.742]], "Hf": [[7.82, 2.442, 9.182], [8.254, 8.582, 5.052], [8.788, 5.286, 7.073], [5.536, 4.368, 8.711], [1.183, 5.023, 2.105], [3.333, 8.048, 3.558], [6.314, 10.142, 8.239], [9.612, 8.462, 7.951], [1.524, 10.445, 8.893]], "O": [[5.024, 4.017, 4.607], [10.083, 9.673, 9.467], [7.791, 0.568, 9.996], [9.831, 5.717, 1.097], [2.656, 6.314, 8.286], [1.479, 9.753, 4.144], [1.702, 6.89, 3.139], [4.257, 3.311, 7.364], [5.154, 1.311, 4.433], [9.222, 9.982, 3.826], [6.383, 6.2, 9.427], [7.28, 1.284, 7.417], [7.898, 7.03, 6.667], [0.399, 4.72, 4.018], [1.49, 3.04, 7.482], [9.198, 10.202, 6.646], [0.67, 4.617, 9.048], [4.287, 7.493, 10.502], [6.793, 0.928, 2.186], [5.693, 2.262, 9.149], [1.905, 3.411, 0.975], [7.473, 6.033, 1.5], [1.126, 8.738, 7.761], [7.809, 9.124, 1.012], [2.271, 7.816, 5.57], [7.025, 3.846, 0.08], [0.224, 5.537, 6.652], [2.736, 5.068, 6.061], [5.369, 4.395, 2.168], [3.648, 9.568, 2.084], [1.451, 0.954, 2.318], [9.531, 6.653, 8.834], [1.486, 0.391, 6.762], [9.486, 2.362, 7.817], [5.433, 5.786, 7.209], [3.991, 9.643, 4.666], [1.57, 6.374, 0.342], [7.462, 4.116, 7.987], [3.089, 1.054, 9.178], [10.221, 3.373, 2.176], [7.555, 8.641, 8.523], [2.726, 2.26, 5.011], [4.199, 2.104, 2.164], [9.548, 0.854, 1.69], [7.22, 8.154, 3.469], [4.413, 6.713, 4.745], [0.639, 1.496, 9.995], [4.759, 0.449, 7.138], [9.451, 7.029, 3.9], [3.045, 4.678, 2.771], [10.222, 8.209, 5.872], [7.999, 1.8, 4.467], [4.305, 4.556, 10.385], [7.888, 3.595, 2.789], [6.729, 9.638, 5.911], [5.11, 8.332, 7.655], [5.362, 10.039, 10.219], [2.45, 9.008, 9.989], [10.327, 2.181, 5.216], [4.6, 6.867, 2.406], [10.288, 8.903, 1.6], [8.584, 4.419, 5.323], [9.387, 3.278, 10.247]], "Ti": [[9.455, 3.466, 4.082], [8.758, 1.349, 6.325], [8.453, 4.288, 1.149]], "Zr": [[3.236, 0.757, 3.421], [5.565, 6.024, 0.792], [0.656, 6.562, 4.888], [5.999, 2.702, 3.257], [8.619, 7.566, 2.156], [3.864, 6.933, 6.677]]}}, "structure_relaxed_by_dft": {"cubic_cell_side_angstrom": 10.513, "positions_angstrom": {"Al": [[0.299, 10.107, 2.836], [4.272, 1.764, 8.206], [3.704, 3.622, 5.698], [8.328, 0.763, 3.047], [2.697, 7.195, 9.823], [0.277, 2.907, 8.943], [0.079, 5.925, 10.024], [5.251, 10.468, 5.524], [9.293, 10.019, 0.461], [1.253, 9.287, 5.965], [1.338, 2.002, 6.073], [6.487, 7.21, 7.965], [1.664, 4.885, 7.54], [3.672, 3.638, 1.369], [4.55, 5.385, 3.504], [0.606, 2.101, 1.21], [3.954, 9.215, 0.376], [6.696, 10.465, 0.742]], "Hf": [[7.815, 2.444, 9.179], [8.252, 8.569, 5.053], [8.794, 5.281, 7.092], [5.528, 4.373, 8.699], [1.19, 5.023, 2.104], [3.334, 8.045, 3.549], [6.314, 10.126, 8.234], [9.615, 8.459, 7.947], [1.522, 10.44, 8.891]], "O": [[5.02, 4.014, 4.608], [10.082, 9.67, 9.464], [7.796, 0.567, 9.998], [9.836, 5.717, 1.102], [2.665, 6.301, 8.288], [1.483, 9.758, 4.146], [1.705, 6.879, 3.136], [4.251, 3.311, 7.36], [5.144, 1.309, 4.438], [9.23, 9.983, 3.834], [6.379, 6.197, 9.422], [7.275, 1.282, 7.422], [7.911, 7.029, 6.67], [0.405, 4.717, 4.024], [1.484, 3.043, 7.477], [9.181, 10.193, 6.66], [0.66, 4.623, 9.04], [4.291, 7.5, 10.502], [6.794, 0.925, 2.188], [5.696, 2.271, 9.141], [1.906, 3.41, 0.974], [7.48, 6.021, 1.498], [1.14, 8.73, 7.759], [7.809, 9.126, 1.014], [2.273, 7.823, 5.562], [7.017, 3.845, 0.08], [0.227, 5.554, 6.659], [2.73, 5.072, 6.06], [5.384, 4.395, 2.169], [3.646, 9.566, 2.082], [1.453, 0.954, 2.317], [9.524, 6.649, 8.842], [1.47, 0.394, 6.759], [9.48, 2.366, 7.808], [5.439, 5.796, 7.198], [3.99, 9.639, 4.666], [1.576, 6.363, 0.34], [7.454, 4.112, 7.983], [3.092, 1.044, 9.184], [10.227, 3.377, 2.175], [7.558, 8.628, 8.527], [2.711, 2.271, 5.004], [4.203, 2.106, 2.165], [9.55, 0.854, 1.7], [7.225, 8.157, 3.459], [4.396, 6.697, 4.742], [0.634, 1.497, 9.992], [4.76, 0.454, 7.139], [9.449, 7.027, 3.902], [3.052, 4.672, 2.769], [10.227, 8.219, 5.87], [7.986, 1.788, 4.47], [4.305, 4.555, 10.389], [7.892, 3.593, 2.801], [6.727, 9.635, 5.911], [5.111, 8.339, 7.656], [5.363, 10.042, 10.212], [2.442, 9.001, 9.992], [10.322, 2.177, 5.204], [4.606, 6.868, 2.404], [10.288, 8.905, 1.599], [8.593, 4.427, 5.337], [9.386, 3.288, 10.236]], "Ti": [[9.464, 3.476, 4.083], [8.737, 1.344, 6.32], [8.442, 4.286, 1.15]], "Zr": [[3.233, 0.752, 3.426], [5.568, 6.022, 0.792], [0.658, 6.565, 4.891], [5.995, 2.7, 3.258], [8.632, 7.566, 2.148], [3.861, 6.94, 6.674]]}}, "run_times": ["melt and quench on the learned potential PET-MAD-S 1.6, 6 runs (99 to 104 atoms): 4,890 to 5,339 s each on 4 vCPUs (AMD EPYC).", "r²SCAN+rVV10 relaxation in VASP, 6 runs (99 to 104 atoms): 303 to 604 s each on 16 vCPUs (AMD EPYC, Intel Xeon).", "r²SCAN response to a field in VASP, 4 runs (99 to 104 atoms): 1,067 to 2,091 s each on 16 vCPUs (AMD EPYC, Intel Xeon).", "r²SCAN+rVV10 force constants in VASP, 4 runs (99 to 104 atoms): 626 to 779 s each on 16 vCPUs (AMD EPYC, Intel Xeon).", "r²SCAN+rVV10 elastic constants in VASP, 6 runs (99 to 104 atoms): 757 to 1,474 s each on 16 vCPUs (AMD EPYC, Intel Xeon).", "HSE06 levels in VASP, 4 runs (99 to 104 atoms): 141 to 183 s each on 16 vCPUs (AMD EPYC, Intel Xeon).", "r²SCAN optical spectrum in VASP, 4 runs (99 to 104 atoms): 536 to 1,330 s each on 16 vCPUs (AMD EPYC, Intel Xeon)."]}